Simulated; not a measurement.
{"formula": "ScNiGa3", "space_group": "Pnma", "property": "relaxed structure and formation energy", "method": {"name": "r²SCAN", "program": "dft", "known_error": "On alloys and other crystals with few anions or none in our tests, it missed measured formation enthalpies by 0.05 eV per atom and volumes by 1.5% on average. Its competing phases and elements may have used any of our builds. Put on one zero, their energies agreed within 0.13 meV per atom in nine of ten, but about one magnetic run in fifty ended in another state."}, "notes": ["A learned potential took the relaxation's first steps, and DFT finished it. No distortion of lower symmetry was looked for, except any that an order of spins or orbitals brings, so the crystal may be unstable against one.", "The hull is built from a list of measured and predicted phases of these elements, in the same method. Most of those were relaxed by a learned potential and then loosely by DFT, which in a few left the potential's cell as it was.", "In our tests the cohesive energies of 22 transition metals missed by 0.4 eV per atom on average, and a compound carries its elements' errors in proportion.", "The states at the Fermi level are averaged over about 0.1 eV.", "A label such as Ga1 counts that element's sites, in the structure's order.", "The formation energy is relative to hcp Sc (ferromagnetic in r²SCAN, unlike the real metal; the moments lower that metal by about 40 meV per Sc atom), ferromagnetic fcc Ni and α-Ga.", "Our list of phases has no other structure of this formula, so none was compared."], "structure": {"cell": {"a": 7.901, "b": 3.937, "c": 10.191}, "sites": [["Sc", "4c", 0.1973, 0.25, 0.016], ["Ni", "4c", 0.1057, 0.25, 0.3538], ["Ga", "4c", 0.0597, 0.25, 0.5862], ["Ga", "4c", 0.3546, 0.25, 0.715], ["Ga", "4c", 0.3963, 0.25, 0.311]], "relaxed_in": "r²SCAN", "before_relaxation": {"source": "a calculated one from the Alexandria database", "space_group": "Pnma", "cell": {"a": 7.979, "b": 3.954, "c": 10.368}, "sites": [["Sc", "4c", 0.1964, 0.25, 0.0152], ["Ni", "4c", 0.1032, 0.25, 0.3534], ["Ga", "4c", 0.0624, 0.25, 0.5855], ["Ga", "4c", 0.355, 0.25, 0.7141], ["Ga", "4c", 0.3965, 0.25, 0.3146]]}}, "values": {"formation_energy_eV_per_atom": -0.553, "energy_above_hull_meV_per_atom": 33, "cohesive_energy_eV_per_atom": 3.99, "band_gap_eV": 0.0, "states_at_fermi_level_per_eV_per_atom": 0.39, "unenhanced_sommerfeld_coefficient_mJ_per_K2_per_mol_of_atoms": 0.93, "density_g_per_cm3": 6.55, "volume_Å3_per_atom": 15.85, "magnetic_order": "none", "dimensions_of_bonding": 3, "is_polar": false, "nearest_neighbours_Å": {"Ni–Ga": 2.34, "Sc–Ga": 2.84}, "neighbours": {"Sc": "11 Ga at 2.84 to 3.59 Å and 2 Ni at 3.01 Å [2 more Ni at 3.49 to 3.52 Å]", "Ni": "7 Ga at 2.34 to 2.44 Å and 2 Sc at 3.01 Å", "Ga1": "3 Ni (1 at 2.40 and 2 at 2.44 Å), 6 Ga at 2.59 to 3.04 Å and 3 Sc (2 at 2.84 and 1 at 3.05 Å)", "Ga2": "2 Ni at 2.44 Å, 6 Ga at 2.59 to 2.96 Å and 4 Sc (2 at 2.86, 1 at 3.31 and 1 at 3.59 Å)", "Ga3": "2 Ni at 2.34 and 2.36 Å (145° apart), 6 Ga (2 at 2.80, 2 at 2.96 and 2 at 3.04 Å) and 4 Sc (3 at 2.96 and 1 at 3.39 Å)"}, "shortest_distances_of_other_pairs_Å": {"Sc–Sc": 3.7, "Ni–Ni": 3.94}, "lowest_mixture_of_other_formulas": [{"formula": "Sc3NiGa5", "space_group": "P-62m", "share_of_atoms": 0.514, "formation_energy_eV_per_atom": -0.721, "structure_is_by_analogy": true}, {"formula": "Ni2Ga3", "space_group": "P-3m1", "share_of_atoms": 0.286, "formation_energy_eV_per_atom": -0.426, "structure_is_from": "the Materials Project"}, {"formula": "ScNiGa5", "space_group": "P4/mmm", "share_of_atoms": 0.2, "formation_energy_eV_per_atom": -0.466, "structure_is_from": "the Materials Project"}], "energy_above_that_mixture_meV_per_atom": 33}, "notes_on_the_results": {"notes": ["The relaxed crystal is itself among the listed phases, one from Alexandria.", "No lower state came from starting with parallel or opposed spins."]}, "run_times": {"relaxation_and_ground_state": ["The learned potential PET-OMat, first guess at the structure, which DFT may not use (20 atoms): 10 s on 4 vCPUs (AMD EPYC).", "r²SCAN single point, 3 runs (20 atoms): from 21 s (120 k-points, light settings) to 36 s (144 k-points, light settings) on 4 vCPUs (Intel Xeon), summing to 86 s.", "r²SCAN single point, 9 runs: from 10 s (20 atoms, 120 k-points, spin-polarised, light settings) to 48 s (40 atoms, 72 k-points, spin-polarised, light settings) on 16 vCPUs, summing to 3.3 min.", "r²SCAN relaxation (20 atoms, 120 k-points, 6 steps): 23 s on 16 vCPUs (Intel Xeon).", "r²SCAN single point with band energies (20 atoms, 144 k-points, bands at 156 k-points): 29 s on 16 vCPUs (AMD EPYC).", "Together these used 73 vCPU-minutes."]}}